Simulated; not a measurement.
{"formula": "Li3TcH7", "space_group": "P1", "property": "band gap", "method": {"name": "HSE06, without phonons or spin–orbit coupling", "program": "dft", "known_error": "We have no test on such magnets, and in our tests on 44 magnetic insulators of 3d metals HSE06 missed the measured gap by 0.7 eV on average."}, "notes": ["Whether the gap is direct is judged in the zone of the magnetic cell, which is twice as large as the crystal's primitive cell and folds its bands.", "An atomic sphere holds only a third to three quarters of a 4d or 5d ion's spin.", "The remaining notes are on the crystal's structure and ground state.", "r²SCAN can choose the wrong magnetic order, or give one to a crystal that really has none."], "caution": "The crystal's structure or ground state is in some doubt; see the notes after the results.", "values": {"band_gap_eV": 1.9, "gap_type": "indirect", "least_direct_gap_eV": 2.11, "sizes_of_the_largest_moments_within_atomic_spheres_μB": {"Tc": 0.31}}, "structure": {"cell": {"a": 4.621, "b": 4.951, "c": 4.959, "alpha": 116.44, "beta": 94.62, "gamma": 114}, "sites": [["Li", "1a", 0, 0, 0], ["Li", "1a", 0.2031, 0.4737, 0.7586], ["Li", "1a", 0.6698, 0.4884, 0.3006], ["Tc", "1a", 0.38, 0.9449, 0.4964], ["H", "1a", 0.0335, 0.9733, 0.3918], ["H", "1a", 0.0856, 0.7163, 0.605], ["H", "1a", 0.2028, 0.5167, 0.1933], ["H", "1a", 0.3881, 0.2221, 0.8547], ["H", "1a", 0.4099, 0.9779, 0.1745], ["H", "1a", 0.6029, 0.8607, 0.7149], ["H", "1a", 0.6912, 0.3585, 0.6473]], "relaxed_in": "r²SCAN", "starting_structure": "a calculated one from the Alexandria database"}, "ground_state": {"method": "r²SCAN", "program": "dft", "energy_above_hull_meV_per_atom": 78, "band_gap_eV": 0.99, "magnetic_order": "antiferromagnetic"}, "notes_on_the_results": {"notes": ["The remaining notes are on the crystal's structure and ground state.", "The crystal's relaxation began in space group Cm with 11 atoms in the primitive cell, and didn't keep that symmetry.", "Against the structure on which the magnetic orders were first compared, the lowest one's relaxation strains the crystal by up to 1.8% and shifts atoms by up to 0.37 Å."]}, "run_times": {"this_property": ["HSE06 single point with band energies (22 atoms, 60 k-points, bands at 9 k-points, spin-polarised): 44 s on 16 vCPUs (Intel Xeon)."]}}